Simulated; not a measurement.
{"property": "capture of carriers at a defect's level", "host": "α-Al₂O₃", "formula": "Al2O3", "space_group": "R-3c", "defect": "Ge on a site of Al next to a vacancy of Al", "symbol": "Ge_Al–v_Al", "level": "(-2/-3)", "method": "Every value is calculated by DFT, and not measured, in our plane-wave PAW DFT code. Each is under its method's name: the screened hybrid HSE06; DD-r²SCAN, which is r²SCAN with a share of 1/ε∞ = 0.322 of unscreened exact exchange; the middle-range hybrid HISS; or plain r²SCAN, whose gap is too narrow. The cell has 190 sites, on r²SCAN's lattice, with one mean-value k-point and smooth cutoffs centred on 510 eV (HSE06 and HISS) and 540 eV (DD-r²SCAN and r²SCAN). Each charge's start came from a search of many sites, shapes and spins in r²SCAN and HSE06, on an earlier build. HSE06 relaxed those starts. To find two states that a downhill path joins, one charge's structure is then given the other charge and relaxed. Each method relaxed both states at those spins, and followed each along the line through the minima, with closed shells kept unpolarised. Lower electronic states were searched for at both minima's structures, and not at the other points. The points take a looser SCF tolerance than the default, which moved a test's energy by under 0.2 meV. Where the carrier leaves its orbital on the defect, the difference of the two curves is extended as a straight line. Levels have Kumagai and Oba's correction (Phys. Rev. B 89, 195205), and count from that method's own band edges. The ions beyond the cell are added, as a second vibration that a point charge displaces, to the relaxation energies, Huang–Rhys factors, light, barriers and cross-sections. Cross-sections follow Alkauskas, Yan and Van de Walle (Phys. Rev. B 90, 075202), on each method's anharmonic curves. All take HSE06's electron–phonon coupling with the bands within 26 meV of the edge, uncorrected for the cell's charge, and a point charge's Sommerfeld factor at HSE06's harmonic mean mass. That analysis is by our own code. There is no spin–orbit coupling, dispersion term, vibrational entropy or narrowing of the gap by vibrations.", "lab_check": {"result": "This kind missed most of the marks that were set before it was compared with measurements. Only its levels passed. The figures are HSE06's, mostly for Si, Ge and GaN, and no gate oxide or silicon nitride was checked.", "levels": "Passed in HSE06 and DD-r²SCAN, and missed in the other two. 55 of 57 were found, and missed by 0.13 eV on average (10% of the gap), and by up to 0.67. DD-r²SCAN's missed by 0.13, HISS's by 0.18 and r²SCAN's by 0.28. Differences within a host missed by 0.14 eV, which is 90% of their mean size, though those over 0.2 eV had the right sign in 93% of pairs. The only three in oxides (Ga₂O₃ and ZnO) were all about 0.4 eV too shallow (34 to 71% of their depth). HSE06's gaps of GaN and AlN are 8% too narrow, and the other hybrids' 5 to 16% too wide. Oxides' gaps may be further off.", "relaxation_energies": "Missed. 20 were too large by 0.17 eV on average (53% of the measured mean), as an offset and not a factor, and the other hybrids' were larger still. In GaN about 0.07 eV of that comes from how the measured ones are defined. Changes within a host were good to 28%, and those over 0.1 eV had the right sign in 96% of pairs. Ten phonon energies were 37% too low, largely as they leave out the ions beyond the cell.", "light": "Missed. All 16 energies were too low, by 0.45 eV on average (17%; DD-r²SCAN's missed by 12% and HISS's by 11%) and by up to 1.3 in ZnO, though changes over 0.2 eV within a host all had the right sign. Ten widths in GaN were within 11% on average, but their order was unreliable.", "cross_sections": "Missed badly. 30 of 44 got a value. The 16 that release under three times their relaxation energy were off by a median factor of 10, and by up to 10⁵. The other 14 were off by a median factor of about 6,000, and by up to 10¹⁰ or more, nearly all too low, as were all 7 at attractive centres.", "barriers": "Missed. The cross-sections' own had a value for only 11, which missed by 0.02 eV on average, or as much as their size. Of the 16 classical barriers on the curves, 8 were under 0.1 eV, and the rest were 0.12 to 2.3 eV. So a high barrier or a small cross-section here doesn't show that the real capture is slow."}, "known_error": "A random sample, of 69 levels of 25 defects, was repeated in HSE06 in a cell about twice as large, at one k-point. In gaps over 2 eV the levels moved by 0.3% of the gap on average, the relaxation energies by 1.5% of their mean and the barriers by 5% of theirs. In narrower gaps those were 1.3%, 7% and 27%, the last mostly in a few cases. Cross-sections typically moved under twofold, but at worst by over 10⁵ (in Ge). By the later, fuller set of those repeats, about one in nine distances between the minima, and one in seven Huang–Rhys factors, moved by 10% or more. Searching 26 crossings in all coordinates changed their barriers by about 20% of their mean, and lowered 5 by over 0.1 eV. In a small cell, VASP's HSE06 repeated 172 sums of the two relaxation energies to 0.3% of their mean in the wider gaps, and to 0.5% in the narrower. In one more it ended in another electronic state, and was 55% higher. A barrier that rests on an extended curve is rough. Searching 61 defects again, with three times the random moves, found a lower state at 7 of their 183 stable charges (4%).", "definitions": "Q is the mass-weighted distance along the straight line from the higher charge's minimum (x = 0) to the lower's (x = 1). A charge's relaxation energy is its energy at the other's structure above its own minimum. Its phonon energy is from the cell's curvature along Q about that minimum, and its Huang–Rhys factor counts the phonons in its relaxation. A barrier on the curves is the least classical energy at which the two states meet, with the carrier at its band's edge. Tunnelling or a crossing off the line can make a real activation energy far lower, and a repulsive centre's field adds to it. Marcus's is (released − λ)²/4λ, for the mean relaxation energy λ, where the two are within twofold. A capture is inverted if it releases more than the final charge's relaxation energy. Light's energies are vertical ones, between the level and that band's edge. They're given where they lie in the gap and both charges keep the carrier on the defect, and don't show that it glows. A width is at half height, for a Gaussian. It takes one vibration along the line for all those in the cell, and so is narrower than they would give wherever soft and stiff ones both take part. A cross-section is for direct capture by many phonons alone, into one final structure, and is the coefficient over √(3kT/m), with the density-of-states mass. It leaves out capture through excited or hydrogen-like states, other vibrations, Auger capture and light, so a real one can be far larger. The carrier is taken to be in its band, though many oxides trap holes by themselves. A host's atom between the sites, with an empty site beside it, has sometimes just swung aside by about 1 Å, with its bonds whole. A small v is a vacancy.", "notes_with_values_in_HSE06_unless_they_name_another_method": ["Some of these results are doubtful; see the notes after them."], "band_gap_eV": {"HSE06": 8.11, "DD-r²SCAN": 10.15, "HISS": 9.45, "r²SCAN": 7.15}, "level_above_valence_band_eV": {"HSE06": 7.21, "DD-r²SCAN": 8.31, "HISS": 7.93, "r²SCAN": 6.37}, "distance_between_the_minima_u½Å": {"HSE06": 2.03, "DD-r²SCAN": 2.28, "HISS": 2.23, "r²SCAN": 2.0}, "longest_move_of_an_atom_Å": {"HSE06": 0.22, "DD-r²SCAN": 0.24, "HISS": 0.24, "r²SCAN": 0.22}, "part_of_each_relaxation_energy_from_ions_beyond_the_cell_eV": 0.39, "states": [{"charge": -2, "net_spin_μB": 0, "structure_in_HSE06": "One Al lies between the sites, with 6 O at 1.91 to 1.92 Å. One Ge lies on a 6-fold site of Al, with 6 O at 1.85 to 1.94 Å. A 6-fold site of Al is empty, 1.92 Å from the Al and 6.30 Å from the Ge. A 6-fold site of Al is empty, 1.93 Å from the Al and 2.45 Å from the Ge. The two empty sites are 3.85 Å apart. Those two atoms are 4.38 Å apart.", "relaxation_energy_eV": {"HSE06": 2.05, "DD-r²SCAN": 2.28, "HISS": 2.27, "r²SCAN": 1.99}, "phonon_energy_meV": {"HSE06": 64, "DD-r²SCAN": 63, "HISS": 64, "r²SCAN": 64}, "Huang_Rhys_factor": {"HSE06": 29.0, "DD-r²SCAN": 34.0, "HISS": 33.0, "r²SCAN": 28.0}}, {"charge": -3, "net_spin_μB": 1, "structure_in_HSE06": "One Al lies between the sites, with 6 O at 1.91 to 1.92 Å. One Ge lies on a 6-fold site of Al, with 6 O at 1.88 to 2.18 Å. A 6-fold site of Al is empty, 1.92 Å from the Al and 6.22 Å from the Ge. A 6-fold site of Al is empty, 1.93 Å from the Al and 2.37 Å from the Ge. The two empty sites are 3.85 Å apart. Those two atoms are 4.30 Å apart.", "relaxation_is_a_rough_one_from_an_extended_curve_in": "HSE06, DD-r²SCAN, HISS and r²SCAN", "relaxation_energy_eV": {"HSE06": 2.05, "DD-r²SCAN": 2.43, "HISS": 2.41, "r²SCAN": 1.94}, "phonon_energy_meV": {"HSE06": 58, "DD-r²SCAN": 56, "HISS": 56, "r²SCAN": 58}, "Huang_Rhys_factor": {"HSE06": 32.0, "DD-r²SCAN": 40.0, "HISS": 39.0, "r²SCAN": 30.0}}], "electron_capture": {"reaction": "Ge_Al–v_Al(-2) + e⁻ → Ge_Al–v_Al(-3)", "centre": "repulsive", "energy_released_eV": {"HSE06": 0.91, "DD-r²SCAN": 1.84, "HISS": 1.52, "r²SCAN": 0.78}, "barrier_rests_on_an_extended_curve_in": "DD-r²SCAN and HISS", "barrier_on_the_curves_eV": {"DD-r²SCAN": 0.04, "HISS": 0.09}, "Marcus's_barrier_eV": {"HSE06": 0.16, "DD-r²SCAN": 0.03, "HISS": 0.07, "r²SCAN": 0.18}, "absorbed_light_that_frees_the_carrier_eV": {"HSE06": 2.96, "DD-r²SCAN": 4.12, "HISS": 3.79, "r²SCAN": 2.77}, "direct_multiphonon_cross_section_at_300_K_cm²": {"HSE06": 1.1e-19, "DD-r²SCAN": 1e-17, "HISS": 2.2e-18, "r²SCAN": 5.5e-20}, "its_range_among_the_hybrids_in_decades": 2.0, "in_HSE06": {"coupling_eV_per_u½Å": 0.19, "coupling_taken_at": "Ge_Al–v_Al(-3)", "Sommerfeld_factor_at_300_K": 0.00023, "coefficient_at_300_K_cm³_per_s": 2.2e-12, "cross_section_cm²": {"150 K": 3.6e-21, "450 K": 9.6e-19}, "its_activation_energy_near_300_K_eV": 0.14}}, "hole_capture": {"reaction": "Ge_Al–v_Al(-3) + h⁺ → Ge_Al–v_Al(-2)", "centre": "attractive", "energy_released_eV": {"HSE06": 7.21, "DD-r²SCAN": 8.31, "HISS": 7.93, "r²SCAN": 6.37}, "barrier_on_the_curves_eV": {"HSE06": "over 2.5", "DD-r²SCAN": "over 2.5", "HISS": "over 2.5", "r²SCAN": "over 2.5"}, "Marcus's_barrier_eV": {"HSE06": "over 2.5", "DD-r²SCAN": "over 2.5", "HISS": "over 2.5", "r²SCAN": 2.48}, "emitted_light_eV": {"HSE06": 5.16, "DD-r²SCAN": 6.03, "HISS": 5.66, "r²SCAN": 4.38}, "its_width_at_0_K_eV": {"HSE06": 0.82, "DD-r²SCAN": 0.83, "HISS": 0.84, "r²SCAN": 0.81}, "doubts_on_the_cross_section": "In HSE06 the capture releases over three times its relaxation energy, where one vibration gives far too little, and other routes usually take over. An attractive centre often captures much faster through its hydrogen-like states.", "direct_multiphonon_cross_section_at_300_K_cm²": {"HSE06": "under 1e-24", "DD-r²SCAN": "under 1e-24", "HISS": "under 1e-24", "r²SCAN": "under 1e-24"}, "in_HSE06": {"coupling_eV_per_u½Å": 0.039, "coupling_taken_at": "Ge_Al–v_Al(-3)", "Sommerfeld_factor_at_300_K": 46.0}}, "agreement_between_methods": {"the_level_lies": {"in the gap's upper half": "HSE06, DD-r²SCAN, HISS and r²SCAN"}, "the_lower_barrier_on_the_curves_is": {"the electron's": "HSE06, DD-r²SCAN, HISS and r²SCAN"}, "the_electron's_capture_is": {"not inverted": "HSE06, DD-r²SCAN, HISS and r²SCAN"}, "the_hole's_capture_is": {"inverted": "HSE06, DD-r²SCAN, HISS and r²SCAN"}, "range_of_λ_among_the_hybrids_as_percent_of_its_mean": 14}, "atoms_in_HSE06": {"orbital_that_takes_the_carrier": "By Löwdin's projections at x = 0.5 and one k-point, which can make like atoms differ, it has 48% on Ge1 (mostly s), 8% on O12 (mostly p), 8% on O10 (mostly p) and 8% on O11 (mostly p), and 2% on the half of the atoms that is furthest from the defect.", "bonds_and_near_distances_that_change_most_Å_from_-2_to_-3": ["O12–Ge1 1.938 → 2.182", "O10–Ge1 1.938 → 2.181", "O11–Ge1 1.938 → 2.181", "O12–Al4 1.998 → 1.875", "O11–Al2 1.998 → 1.875", "O10–Al3 1.998 → 1.875", "O1–O2 2.665 → 2.758", "O1–O3 2.665 → 2.758", "O2–O3 2.665 → 2.758"], "shortest_distances_between_a_vacancy's_neighbours_Å": ["O–O 2.68 → 2.67 (2.53 in the perfect crystal)", "O–O 2.68 → 2.67 (2.53 in the perfect crystal)", "O–O 2.68 → 2.67 (2.53 in the perfect crystal)", "O–O 2.66 → 2.76 (2.53 in the perfect crystal)", "O–O 2.66 → 2.76 (2.53 in the perfect crystal)", "O–O 2.66 → 2.76 (2.53 in the perfect crystal)"], "columns": "atom | place at x = 0, in Å from the defect's middle | move to x = 1, in Å | moments at x = 0 and 1, in μB | Bader charges likewise", "nearest_atoms": ["Al1 | 0.00 0.00 1.10 | 0.00 0.00 0.00 | 0.00 0.00 | 2.58 2.58", "Ge1 | 0.00 0.00 -3.29 | 0.00 0.00 0.08 | 0.00 0.41 | 2.61 1.98", "O1 | -1.54 0.02 -2.27 | -0.05 0.03 0.06 | 0.00 0.06 | -1.57 -1.58", "O2 | 0.79 1.32 -2.27 | 0.05 0.03 0.06 | 0.00 0.06 | -1.57 -1.58", "O3 | 0.75 -1.34 -2.27 | 0.00 -0.06 0.06 | 0.00 0.06 | -1.57 -1.58", "O4 | 1.65 -0.12 0.12 | 0.00 0.00 0.01 | 0.00 0.00 | -1.72 -1.72", "O5 | -0.93 -1.37 0.12 | 0.00 0.00 0.01 | 0.00 0.00 | -1.72 -1.72", "O6 | -0.72 1.49 0.12 | 0.00 0.00 0.01 | 0.00 0.00 | -1.72 -1.72", "O7 | 0.72 -1.49 2.06 | 0.00 0.00 0.00 | 0.00 0.00 | -1.72 -1.73", "O8 | 0.93 1.37 2.06 | 0.00 0.00 0.00 | 0.00 0.00 | -1.72 -1.73", "O9 | -1.65 0.12 2.06 | 0.00 0.00 0.00 | 0.00 0.00 | -1.72 -1.72", "O10 | -0.91 1.37 -4.31 | -0.13 0.17 -0.03 | 0.00 0.10 | -1.60 -1.66", "O11 | 1.64 0.11 -4.31 | 0.21 0.03 -0.03 | 0.00 0.10 | -1.60 -1.66", "O12 | -0.73 -1.48 -4.31 | -0.08 -0.20 -0.03 | 0.00 0.10 | -1.60 -1.65", "Al2 | 2.36 1.37 -5.68 | 0.02 -0.02 0.01 | 0.00 0.01 | 2.58 2.58", "Al3 | -2.37 1.36 -5.68 | 0.01 0.02 0.01 | 0.00 0.01 | 2.58 2.58", "Al4 | 0.01 -2.73 -5.68 | -0.03 0.00 0.01 | 0.00 0.01 | 2.58 2.58"]}, "curves_in_HSE06": {"columns": "x | Q in u½Å | the cell's energy in eV above its own minimum, of Ge_Al–v_Al(-2) | of Ge_Al–v_Al(-3). Brackets mark a point that the curve leaves out, as one charge's electrons are changing their state there or before it, and a dash one that wasn't obtained.", "points": ["-0.99 | -2.01 | 2.637 | –", "-0.75 | -1.53 | 1.430 | –", "-0.52 | -1.05 | 0.625 | (2.455)", "-0.27 | -0.56 | 0.164 | (1.959)", "0.00 | 0.00 | 0.000 | (1.522)", "0.25 | 0.51 | 0.121 | 0.945", "0.50 | 1.02 | 0.456 | 0.426", "0.75 | 1.52 | 0.975 | 0.106", "1.00 | 2.03 | 1.654 | 0.000", "1.29 | 2.62 | 2.609 | 0.134", "1.61 | 3.28 | 3.882 | 0.589", "1.95 | 3.97 | 5.417 | 1.388", "2.32 | 4.72 | 7.276 | 2.586"]}, "host_crystal": {"primitive_cell_Å": ["-4.7596 0.0000 0.0000", "2.3798 -4.1219 0.0000", "-2.3798 1.3740 4.3321"], "supercell_matrix": [[-2, -3, -1], [0, 2, -1], [3, 0, -1]], "nearest_image_Å": 12.7, "means_over_directions_in_r²SCAN": {"optical_permittivity": 3.1, "static_permittivity": 10.1, "mean_longitudinal_optical_phonon_meV": 108}, "masses_of_one_band_and_valley_in_HSE06": {"electron": {"density_of_states": 0.38, "harmonic_mean": 0.38}, "hole": {"density_of_states": 2.1, "harmonic_mean": 0.9}}}, "notes_on_the_results": {"notes_with_values_in_HSE06_unless_they_name_another_method": ["This Ge_Al–v_Al(-3) lies 0.10 eV above the lowest that was found at that charge, and so is metastable. The level between the two charges' lowest states is at 7.11 eV from the valence band's edge.", "Ge_Al–v_Al(-3) is never the lowest charge (a negative U), by at least 0.44 eV: -2 and -4 are equal at 6.67 eV from the valence band's edge."]}, "run_times": ["HSE06 relaxation and search for lower electronic states in our DFT code, 4 runs (189 atoms): 21 to 25 s each on one H100.", "HSE06 in our DFT code: both charges' relaxations, the points of both curves, and the searches for lower electronic states (189 atoms): 149 s on one H100.", "HSE06 relaxation of the perfect supercell, and band edges in the primitive cell, in our DFT code (190 atoms): 22 s on one H200.", "HSE06 electron–phonon couplings with the band edges in our DFT code (189 atoms): 106 s on one H100.", "DD-r²SCAN in our DFT code: both charges' relaxations, the points of both curves, and the searches for lower electronic states (189 atoms): 166 s on one H100.", "DD-r²SCAN relaxation of the perfect supercell, and band edges in the primitive cell, in our DFT code (190 atoms): 14 s on one H200.", "HISS in our DFT code: both charges' relaxations, the points of both curves, and the searches for lower electronic states (189 atoms): 166 s on one H100.", "HISS relaxation of the perfect supercell, and band edges in the primitive cell, in our DFT code (190 atoms): 28 s on one H200.", "r²SCAN in our DFT code: both charges' relaxations, the points of both curves, and the searches for lower electronic states (189 atoms): 547 s on 32 vCPUs (Intel Xeon 6975P-C).", "r²SCAN relaxation of the perfect supercell, and band edges in the primitive cell, in our DFT code (190 atoms): 12 s on 32 vCPUs (AMD EPYC)."]}